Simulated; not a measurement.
{"formula": "Ta2MoRh", "space_group": "P4/mmm", "property": "Bader charges", "method": {"name": "r²SCAN, with Bader's analysis of the density", "program": "our DFT code", "known_error": "In our tests on over 100 crystals, our DFT code's and VASP's mean charges of an element differed by 0.01 e in the median, and by about 0.3 e at most, in perchlorates, where our DFT code's match a calculation with all the electrons."}, "notes": ["A Bader charge is not an oxidation state: in a salt it's usually smaller, and in an alloy it also counts how the atoms share the space.", "Our own script averages the atoms' charges, and gives any maximum of the density on a bond between two like atoms of a non-metal or metalloid to those atoms.", "Electrons between the atoms, as in an electride, count as an atom's unless the density has a maximum there.", "The values leave out spin–orbit coupling."], "structure": {"cell": {"a": 3.219, "c": 6.281}, "sites": [["Ta", "2g", 0, 0, 0.2458], ["Mo", "1c", 0.5, 0.5, 0], ["Rh", "1d", 0.5, 0.5, 0.5]], "relaxed_in": "r²SCAN", "starting_structure": "a calculated one from the Alexandria database"}, "values": {"mean_charges_e": {"Ta": 0.93, "Mo": -0.56, "Rh": -1.3}, "mean_basin_volumes_Å3": {"Ta": 14.6, "Mo": 17.1, "Rh": 18.9}}, "ground_state": {"method": "r²SCAN", "program": "our DFT code", "energy_above_hull_meV_per_atom": 25, "magnetic_order": "none"}, "run_times": {"this_property": ["Our DFT code, r²SCAN single point with Bader charges (4 atoms, 3,150 k-points): 25 s on 4 vCPUs (AMD EPYC)."]}}